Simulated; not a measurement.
{"formula": "CaRuF5", "space_group": "P2_1/c", "property": "band gap and magnetic moments under pressure", "method": {"name": "r²SCAN, from cells of slightly less and more volume with the shape and atoms relaxed, at 0 K", "program": "dft", "known_error": "In our tests of r²SCAN on nine mostly stiff crystals without moments, the gap's dE/d ln V was on average 1.0 eV from the measured one and its dE/dP 7 meV per GPa, though a soft crystal's error per GPa can be many times that, and those tests say nothing of a magnet's slopes."}, "notes": ["The remaining notes are on the crystal's structure and ground state.", "r²SCAN can choose the wrong magnetic order, or give one to a crystal that really has none."], "caution": "Some of these results are doubtful; see the notes after them.", "structure": {"cell": {"a": 5.458, "b": 10.388, "c": 7.608, "beta": 109.69}, "sites": [["Ca", "4e", 0.0371, 0.0204, 0.2573], ["Ru", "4e", 0.388, 0.2467, 0.6017], ["F", "4e", 0.0913, 0.1211, 0.5558], ["F", "4e", 0.1398, 0.1091, -0.0015], ["F", "4e", 0.3169, 0.6389, 0.3593], ["F", "4e", 0.3744, 0.1781, 0.3475], ["F", "4e", 0.3818, 0.6027, 0.7937]], "relaxed_in": "r²SCAN", "starting_structure": "a guess, made by putting other elements into another crystal's structure, and relaxing or resizing it with learned potentials"}, "values": {"gap_slope_with_pressure_meV_per_GPa": 7.2, "gap_slope_with_log_volume_eV": -0.36, "least_direct_gap_slope_with_log_volume_eV": -0.08, "log_moment_slope_with_log_volume": 0.01, "hydrostatic_bulk_modulus_GPa": 50.2}, "ground_state": {"method": "r²SCAN", "program": "dft", "energy_above_hull_meV_per_atom": 38, "band_gap_eV": 0.97, "magnetic_order": "antiferromagnetic", "kind_of_order_is_decided_in_this_method": false}, "notes_on_the_results": {"notes": ["With 2% less and more volume (steps of 0.02 in ln V), and the shape and atoms relaxed, in the same magnetic order, the pressure changes by +0.93 and −1.08 GPa, which is a bulk modulus of 50.2 GPa. Each 1% of volume changes a by 0.71%, b by −0.01% and c by 0.38%, and the angles too.", "The r²SCAN gap changes by +8 meV when squeezed and by −6 meV when stretched, so dE/d ln V is −0.36 eV and dE/dP is 7.2 meV per GPa.", "The least direct gap changes by +2 meV when squeezed and by −1 meV when stretched, so its dE/d ln V is −0.08 eV and its dE/dP is 1.6 meV per GPa.", "The integral of the spin density's size, which is 0.16 μB per atom, changes by −0.02% when squeezed and by +0.04% when stretched, so d ln m/d ln V is 0.01.", "A slope of under 1 eV in the volume is within the method's error, so even its sign is unsure.", "The remaining notes are on the crystal's structure and ground state.", "The magnetic order is undecided, since the lowest states are too close to rank with confidence.", "The gap depends on the order: in r²SCAN and on the same k-points, another state, with a net moment of 0.5 μB per formula unit, has a gap that is 0.13 eV narrower.", "Without a U, the gap in r²SCAN of a compound with moments on an open d shell can be several times too narrow.", "The ground state leaves out spin–orbit coupling, which is strong on Ru, and can change or remove the moments, and with them the order and any gap."]}, "run_times": {"this_property": ["r²SCAN relaxation in a fixed cell, 9 runs (28 atoms, 90 k-points, spin-polarised): from 81 s (4 steps) to 4.2 min (5 steps) on 16 vCPUs, summing to 22 min.", "r²SCAN single point with band energies, 3 runs (28 atoms, 90 k-points, bands at 38 k-points, spin-polarised): 76 to 97 s each on 16 vCPUs (Intel Xeon), summing to 4.2 min.", "Together these used 7.1 vCPU-hours."]}}